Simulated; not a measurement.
{"formula": "Ca2NpO5", "space_group": "C2/c", "property": "refractive index and optical absorption", "method": {"name": "r²SCAN by independent particles, moved to HSE06's gap, without excitons, local fields, phonons or spin–orbit coupling", "program": "dft", "known_error": "We have no test on magnets, and in our tests on 54 other crystals with direct gaps over 1.2 eV, it missed the refractive index measured below the gap by 3% on average."}, "notes": ["Spin–orbit coupling, which is left out, splits a partly filled f shell, and may change the gap and this spectrum markedly.", "The onsets share the error of HSE06's gap. We have no test on such magnets, and in our tests on four magnetic dioxides of actinides HSE06 missed the measured gap by 0.3 eV on average.", "Coordinates of k are in the reciprocal axes of the conventional cell.", "The remaining notes are on the crystal's structure and ground state.", "A partly filled 5f shell has several states in r²SCAN, and a calculation can end in one that is up to 0.1 eV per atom above the lowest, with another gap and another ranking of the magnetic orders.", "The ground state's moments on neptunium are the spins alone, without the orbital moments that spin–orbit coupling brings. The real moments on neptunium, and their order, may be quite different, or they may vanish.", "r²SCAN puts the filled 5f levels of neptunium too high and the empty ones too low, so the real gap may be much wider than r²SCAN's, as it was by 1.5 to 2 eV in our tests of three dioxides.", "With spin–orbit coupling a gap in r²SCAN is usually too narrow, so it needn't be nearer the real one than the gap without.", "r²SCAN can choose the wrong magnetic order, or give one to a crystal that really has none."], "caution": "Some of these results are doubtful; see the notes after them.", "structure": {"cell": {"a": 11.9, "b": 5.603, "c": 7.922, "beta": 114.46}, "sites": [["Ca", "8f", 0.1375, 0.4996, 0.2563], ["Np", "4a", 0, 0, 0], ["O", "4e", 0, 0.1843, 0.25], ["O", "8f", 0.072, 0.3088, 0.9604], ["O", "8f", 0.1667, 0.1393, 0.6436]], "relaxed_in": "r²SCAN", "starting_structure": "a calculated one from the Alexandria database"}, "values": {"refractive_index_at_long_wavelengths": 1.92, "electronic_permittivity": 3.69, "refractive_index_at_589_nm": 1.96, "refractive_index_at_589_nm_by_polarisation": {"along c": 1.9, "perpendicular to the bc plane": 1.98, "along b": 2.01}, "birefringence_at_long_wavelengths": 0.109, "birefringence_at_589_nm": 0.11, "abbe_number": 32, "onset_of_direct_absorption_at_1_per_μm_eV": 4.84, "onset_above_band_gap_eV": 1.01, "onset_of_direct_absorption_at_10_per_μm_eV": 5.07, "direct_absorption_at_589_nm_per_μm": 0, "efficiency_of_an_ideal_solar_cell_0.5_μm_thick_by_direct_absorption_percent": 0.0}, "ground_state": {"method": "r²SCAN", "program": "dft", "energy_above_hull_meV_per_atom": 13, "magnetic_order": "ferromagnetic", "kind_of_order_is_decided_in_this_method": false}, "notes_on_the_results": {"notes": ["Every transition is moved up by 1.95 eV, which makes the least direct gap 3.88 eV, as in HSE06. The band gap in HSE06 is 3.83 eV, and without a phonon or the flip of a spin nothing is absorbed between the two.", "The transition across r²SCAN's least direct gap, at the zone-boundary point k = (1, 0, 0), is forbidden or nearly so: its Kane energy 2|p|²/m is under 0.01 eV. No transition at that point up to 3.0 eV higher has a mean Kane energy of 1 eV.", "Direct absorption that is under 1 per μm, but can still matter in a thick piece, begins at the least direct gap of 3.88 eV.", "Some polarisation reaches 1 per μm at 4.01 eV, but from 4.35 to 4.78 eV none does, and only at 4.94 eV do they all. The first polarisation lies along c and the last at 13° from a, 79° apart. In between, the strongest absorption falls back to 0.21 per μm, at 4.62 eV.", "Up to 11 eV, the mean ε₂, smoothed by 0.1 eV, has peaks of 3.3 at 5.7 eV, 4.7 at 8.3 eV and 4.4 at 9.2 eV.", "The shift exceeds the gap that it corrects, so the strength of the absorption near the edge is uncertain. Where that absorption is strong, the index is uncertain too, even at long wavelengths. In a magnet one shift for all transitions is crude, and those within an ion's own shell, which colour many such crystals, are missing. With Np, spin–orbit coupling could lower the edge by anything from almost nothing to about 1.2 eV, and no value from this spectrum is corrected for that. If p, d or f levels of Np form a band edge, spin–orbit coupling mixes them, which can brighten a weak or forbidden transition, though not one that parity forbids, and can shrink the spread between polarisations. r²SCAN misplaces the f levels of Np, so the transitions from or to them are unreliable.", "A weaker band lies below the main absorption, and the onset at 1 per μm may be either's.", "The remaining notes are on the crystal's structure and ground state.", "The crystal lies 13 meV per atom above another structure of this formula, one built by analogy in space group P2_1/c.", "The magnetic order is undecided, since the lowest states are too close to rank with confidence.", "The gap depends on the order: in r²SCAN and on the same k-points, another state, with opposed spins and no net moment, has a gap that is 0.11 eV wider."]}, "run_times": {"this_property": ["HSE06 single point with band energies, 2 runs (16 atoms, 30 k-points, bands at 5 k-points, spin-polarised): 2.8 to 3.0 min each on 16 vCPUs (Intel Xeon).", "PBEsol+U single point, 2 runs (16 atoms, 12 k-points, spin-polarised): 7 to 8 s each on 4 vCPUs (AMD EPYC).", "PBEsol+U search for the lowest filling of the orbitals (16 atoms, 12 k-points, spin-polarised, light settings): 78 s on 4 vCPUs (AMD EPYC).", "r²SCAN single point with independent-particle optics, 2 runs (16 atoms, 200 k-points, spin-polarised): 45 s (1 k-point for the optics, 68 empty bands) and 8.6 min (95 empty bands, k·p interpolation between the k-points) on 16 vCPUs (Intel Xeon).", "Together these used 4.1 vCPU-hours."]}}